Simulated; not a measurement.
{"formula": "Ba3MgTa2O9", "space_group": "P-3m1", "property": "the gap, split-off energies, and Rashba and valley splittings of an insulator", "method": {"name": "a study of the band edges with spin–orbit coupling, starting from the crystal as relaxed in r²SCAN", "program": "dft", "settings": {"functional": "r2SCAN"}, "run_in": "r²SCAN with spin–orbit coupling", "as_run": ["The DFT code calculated the crystal again in r²SCAN with spin–orbit coupling, self-consistently and with no atom moved."], "in_general": "The DFT code finds the band edges self-consistently with spin–orbit coupling, on the ground state's structure. A Rashba or other linear coefficient is half the slope at which the spins' branches part, from where time reversal joins them. In r²SCAN, split-off energies lie typically 5% under the measurements in Carrier and Wei (arXiv:cond-mat/0403409). One giant Rashba splitting matches Sakano's photoemission (arXiv:1205.3005). The gaps are too narrow. The DFT code gives the levels and spins. Our own scripts take their differences and slopes, and take the crystal field out of a split-off energy by Hopfield's model."}, "notes": ["The DFT code calculated the crystal again in r²SCAN with spin–orbit coupling, self-consistently and with no atom moved.", "The crystal has an inversion, which with time reversal keeps every level twofold, so no band's spins are split."], "values": {"band_gap_with_spin–orbit_coupling_in_r²SCAN_in_eV": 3.8, "split-off_energy_of_the_valence_edge_in_r²SCAN_in_eV": null, "spin_splitting_at_the_valence_edge_in_r²SCAN_in_meV": 0, "linear_coefficient_of_the_valence_edge's_spin_splitting_in_r²SCAN_in_eV_Å": 0, "share_of_Rashba's_pattern_in_the_valence_edge's_spins_in_r²SCAN_in_%": 0, "share_of_the_valence_edge's_spins_on_one_axis_in_r²SCAN_in_%": null, "overall_share_of_the_valence_edge's_spins_on_one_axis_in_r²SCAN_in_%": null, "split-off_energy_of_the_conduction_edge_in_r²SCAN_in_eV": 0.326, "spin_splitting_at_the_conduction_edge_in_r²SCAN_in_meV": 0, "linear_coefficient_of_the_conduction_edge's_spin_splitting_in_r²SCAN_in_eV_Å": 0, "share_of_Rashba's_pattern_in_the_conduction_edge's_spins_in_r²SCAN_in_%": 0, "share_of_the_conduction_edge's_spins_on_one_axis_in_r²SCAN_in_%": null, "overall_share_of_the_conduction_edge's_spins_on_one_axis_in_r²SCAN_in_%": null, "valley_splitting_of_the_valence_edge_in_r²SCAN_in_meV": 0}, "structure": {"cell": {"a": 5.781, "c": 7.102}, "sites": [["Ba", "1a", 0, 0, 0], ["Ba", "2d", "1/3", "2/3", 0.3363], ["Mg", "1b", 0, 0, 0.5], ["Ta", "2d", "1/3", "2/3", 0.823], ["O", "3e", 0.5, 0, 0], ["O", "6i", 0.1719, 0.8281, 0.6752]], "relaxed_in": "r²SCAN", "starting_structure": "a measured one from the Crystallography Open Database"}, "notes_on_the_results": {"notes": ["Band gap with the coupling: 3.80 eV, indirect, from A to Γ, against 3.89 eV without it.", "Without the coupling, the valence edge at A has three levels within 1.0 meV. With it, the second pair of levels there lies under 1 meV lower than the first, and the third 18 meV lower. The closest fit to one threefold level has a split-off energy of 18 meV. That doesn't count as a value, since unrelated levels can fit so small an energy by chance.", "Without the coupling, the conduction edge at Γ has three levels within 146 meV. With it, the second pair of levels there lies 141 meV higher than the first, and the third 416 meV higher. That fits one threefold level which the crystal field has split, with a split-off energy of 326 meV, though the levels' orbitals weren't examined."]}, "run_times": {"this_calculation": ["r²SCAN+SOC single point with band energies (15 atoms, 4×4×4 k-mesh, with a search for the band edges over many further k-points): 3.4 min on 16 vCPUs (AMD EPYC)."]}}